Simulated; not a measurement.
{"property": "adsorption energy", "adsorbate": "H2S", "adsorbate_name": "hydrogen sulfide", "adsorbate_formula": "H2S", "surface": "bare bixbyite In₂O₃(111)", "series": ["Adsorption of the hydrides of Si, P, S and Cl on bare bixbyite In₂O₃(111), changing the element", "Adsorption of H2S on bare oxides, changing the oxide", "Adsorption of H2S on bixbyite In₂O₃(111), changing how the surface is ended"], "definition": "The energy of the slab with one adsorbate, less those of the relaxed clean slab and the free adsorbate, so that a negative one means binding. It has no zero-point, thermal or spin–orbit term.", "method": "Plane-wave PAW DFT, with a dipole correction and Gaussian smearing of 0.01 eV, extrapolated to none. r²SCAN+rVV10 relaxed the slabs at a cutoff of 570 eV with the Γ point. rev-vdW-DF2, RPBE-D3, HSE06-D3 and ωB97M-V are self-consistent single points on those structures, at 510 eV (570 for ωB97M-V). D3 is the dftd3 library's, with zero damping for RPBE and Becke–Johnson damping for HSE06. The free adsorbate is in a box, at Γ. The DFT code's cutoffs are the middle of a smooth edge, and its single points have its search for lower electronic states. The slab's runs have no spin, and that with the adsorbate was tested for a magnetic state.", "slab": "The slab was cut from the bulk crystal, with 3 trilayers, of which the lowest is held. Its back is bare and relaxed. Its cell has 72 O and 48 In, and one adsorbate on one side, which is 0.56 per nm².", "search": "The learned potential PET-MAD with D3 proposed poses from 80 starts and 24 further moves, and a second search proposed other sites for a product. DFT took a few steps in 12 trials, and went on to relax 7. The search was for the whole molecule, and didn't look for its reactions, whose products may lie much lower. Starts were put in contact, so a barrier may lie between the gas and a structure here.", "known_errors": "Against 25 measured energies of small molecules on bare MgO, TiO₂ and ZnO, r²SCAN+rVV10 passed our check. It missed them by 0.12 eV on average (20% of their mean), always binding too strongly, and changes between like cases by 0.08 eV (23%). The other methods' errors in the energies were 9% in rev-vdW-DF2, 17% in RPBE-D3, 24% in HSE06-D3 and 19% in ωB97M-V. None of those adsorbates had S, so this case counts as unchecked. In 76 adsorptions of molecules on silicon and, less often, its oxide and nitride, mostly weak ones, the mean differences from our values corrected to CCSD(T) were 8% (0.05 eV) for r²SCAN+rVV10, 10% for rev-vdW-DF2, 12% for ωB97M-V, 15% for RPBE-D3 and 17% for HSE06-D3. In 70 random cases, two searches that were at least as thorough as this one differed by over 0.05 eV in five (by up to 1.2 eV, or about 50%), and in a sixth only one of them found a minimum with the molecule whole. So a lower structure is missed in a few per cent or more. In 25 cases, 1.3 to 2 times the area moved the energy by 0.02 eV on average (1%), and 0.19 at most. In 27 cases on nine crystalline faces, a slab half as thick again moved it by 0.01 eV on average (1%) and 0.08 at most, but on rutile TiO₂(110) the thickness moved it by up to 0.3 eV (12%).", "adsorption_energy_eV": {"r²SCAN+rVV10": -0.71, "rev-vdW-DF2": -0.6, "RPBE-D3": -0.55, "HSE06-D3": -0.72, "ωB97M-V": -0.64}, "agreement": "The 5 functionals agree on the sign. They span 0.17 eV, or 24% of r²SCAN+rVV10's value.", "lower_product_from_another_start": {"about": "So in r²SCAN+rVV10 the whole adsorbate is at best metastable. The barrier to this wasn't calculated and may be high, and other products may lie lower.", "binding": "It is split into SH (bonded to the surface's In) and H (bonded to the surface's O). Within the adsorbate 1 S–H bond opened.", "energy_from_the_same_zero_eV": {"r²SCAN+rVV10": -2.35, "rev-vdW-DF2": -2.04, "RPBE-D3": -1.94, "HSE06-D3": -2.42, "ωB97M-V": -2.38}}, "log10_of_the_desorption_rate_per_s": {"about": "Only an estimate, which takes the binding energy for the barrier. Its prefactor of 1e15 per second is assumed, and could be off by two or three powers of ten. Each 0.1 eV of error in the energy is about another, and r²SCAN+rVV10 mostly binds too strongly, so the true rate is probably higher, and may lie outside the range. A reaction may come first.", "150 °C": {"r²SCAN+rVV10": 7, "range_over_the_functionals": [6, 8]}, "300 °C": {"r²SCAN+rVV10": 9, "range_over_the_functionals": [9, 10]}}, "in_r²SCAN+rVV10": {"geometry": {"about": "A bond here is a distance within 0.4 Å of the sum of two covalent radii, or 0.3 Å with H.", "binding": "Its S is bonded to 1 In of the surface. It donates 1 hydrogen bond.", "bonds_to_the_surface": {"adsorbate S (which had bonds to 2 H) to surface In (which had bonds to 5 O)": {"ang": [2.82], "bond_index_ICOBI": [0.32]}}, "hydrogen_bonds_ang": [{"adsorbate S–H···O": 2.29}], "height_of_its_lowest_S_over_the_outermost_O_ang": 1.71, "its_most_changed_bonds_free_and_adsorbed_ang": {"S–H": [[1.341, 1.354], [1.341, 1.35]]}, "angles_free_and_adsorbed_deg": {"at its bonded S": [[91.9], [91.5]]}, "largest_move_in_the_slab_but_for_H_ang": {"In": 0.09}, "shortest_distance_to_its_periodic_images_ang": 12.39}, "parts_of_the_energy_eV": {"straining_the_slab": 0.06, "straining_the_adsorbate": 0.0, "joining_the_two_in_those_shapes": -0.77}, "rVV10's_term_within_the_whole_eV": -0.16, "bader_charges_e": {"net_on_the_adsorbate's_atoms": 0.09, "at_its_closest_bonds_before_and_after": {"adsorbate S (which had bonds to 2 H)": [0.06, -0.06], "surface In (which had bonds to 5 O)": [1.9, 1.89]}}, "dipole_of_the_free_adsorbate_debye": 1.01, "shift_of_the_vacuum_level_on_adsorption_eV": -0.2, "vibrations": {"about": "Harmonic and unscaled. The slab is fixed but for atoms bonded to the adsorbate (unless 6.5 or more times as heavy as their partner), so some modes are partly the slab's. The zero-point change is with all of it fixed. The adsorbed list has only modes with over 12% of their kinetic energy on the adsorbate. Modes against the surface are rough, and those under 100 cm⁻¹ aren't listed.", "free_per_cm": [2717, 2702, 1202], "adsorbed_per_cm": [2619, 2575, 1202, 410, 361, 217, 212, 184, 128], "change_of_zero_point_energy_on_adsorption_eV": 0.06}, "other_relaxed_structures": [{"binding": "Its S is bonded to 1 In of the surface.", "closest_bonds": ["adsorbate S (which had bonds to 2 H) to surface In (which had bonds to 5 O), 2.85 Å"], "energy_from_the_same_zero_eV": -0.67}, {"binding": "Its S is near enough to the surface's In for a long or partial bond.", "closest_bonds": ["adsorbate S (which had bonds to 2 H) to surface In (which had bonds to 5 O), 2.89 Å"], "energy_from_the_same_zero_eV": -0.63}], "structure": {"about": "In Å, from the slab's nearest atom, with z along the outward normal.", "cell_ang": [[14.324, 0.0, 0.0], [-7.162, 12.405, 0.0], [0.0, 0.0, 25.0]], "adsorbate": ["S -1.68 1.75 2.20", "H -2.65 0.81 2.16", "H -0.72 0.81 2.02"], "nearest_atoms_of_the_slab": ["O 0.00 0.00 0.00", "O -3.46 -0.01 0.04", "In -1.69 1.16 -0.55", "O 0.04 2.61 -0.90", "In -5.06 1.35 -0.38", "In 1.60 1.06 -0.86", "O -3.23 2.52 -1.13", "In -3.45 -2.10 -0.38", "In 0.40 -2.01 -0.61", "O -1.50 -2.71 0.13"]}}, "orbital_levels_from_the_vacuum_eV": {"about": "A thin slab's edges differ from a thick crystal's, and may be those of either face. An empty level within 1.2 eV of the vacuum is left out.", "r²SCAN+rVV10": {"clean_slab_over_the_whole_zone": {"highest_filled": -6.5, "lowest_empty": -5.09}, "free_adsorbate": {"highest_filled": -6.54}, "with_the_adsorbate_on_the_mesh": {"highest_filled": -6.31, "lowest_empty": -4.87, "shares_of_those_on_the_adsorbate": [0.0, 0.01]}}, "HSE06": {"clean_slab_over_the_whole_zone": {"highest_filled": -7.18, "lowest_empty": -4.79}, "free_adsorbate": {"highest_filled": -7.17}, "with_the_adsorbate_on_the_mesh": {"highest_filled": -7.01, "lowest_empty": -4.59, "shares_of_those_on_the_adsorbate": [0.0, 0.01]}}}, "runs_below": "They are those on the slab with its adsorbate, and any that ran out of memory. The references' had like inputs, and are left out with their warnings. The first steps were stopped after six on purpose, which the DFT code can call a failure.", "run_times": ["search for poses with the learned potential PET-MAD-S 1.6.0 and D3 (123 atoms): 908 s on 16 vCPUs (AMD EPYC).", "r²SCAN+rVV10 first steps from several poses in the DFT code, 4 runs (123 atoms): 164 to 399 s each on 8 vCPUs (AMD EPYC).", "r²SCAN+rVV10 relaxation, 7 runs (123 atoms): 45 to 262 s each on 8 vCPUs (AMD EPYC).", "relaxations with a learned potential, and not DFT (123 atoms): 30 s on one shared H100.", "r²SCAN+rVV10 forces at displaced structures, for vibrations, in the DFT code (123 atoms): 1,125 s on 8 vCPUs (AMD EPYC).", "r²SCAN+rVV10 single point, 3 runs (123 atoms): 130 to 320 s each on 8 vCPUs (AMD EPYC).", "run in the DFT code that needed more memory: 114 s on 8 vCPUs (AMD EPYC).", "r²SCAN+rVV10 single point (123 atoms): 94 s on 16 vCPUs (AMD EPYC).", "rev-vdW-DF2 and RPBE single points, 2 runs (123 atoms): 53 to 55 s each on 8 vCPUs (AMD EPYC).", "HSE06 single point, 2 runs (123 atoms): 20 to 23 s each on one H200.", "ωB97M-V single point, 2 runs (123 atoms): 24 to 30 s each on one H200."]}